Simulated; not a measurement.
{"formula": "AgCrTiS4", "space_group": "I2_12_12_1", "property": "band gap", "method": {"name": "HSE06, without phonons or spin–orbit coupling", "program": "dft", "known_error": "In our tests on 44 magnetic insulators of 3d metals, HSE06 missed the measured gap, mostly an edge of absorption, by 0.7 eV on average, and was usually too wide."}, "notes": ["Whether the gap is direct is judged in the zone of the magnetic cell, which is twice as large as the crystal's primitive cell and folds its bands.", "HSE06 can open a false gap in a magnetic chalcogenide, pnictide or intermetallic compound of V, Cr, Fe, Co or Ni that is really a metal, or make a real gap far too wide: in one of our tests three times the measured one.", "The remaining notes are on the crystal's structure and ground state.", "r²SCAN can choose the wrong magnetic order, or give one to a crystal that really has none."], "caution": "The crystal's structure or ground state is in some doubt; see the notes after the results.", "values": {"band_gap_eV": 0.68, "gap_type": "direct", "least_direct_gap_eV": 0.68}, "structure": {"cell": {"a": 7.219, "b": 7.321, "c": 10.19}, "sites": [["Ag", "4c", 0, 0.25, 0.1274], ["Cr", "4a", 0.4984, 0, 0.25], ["Ti", "4b", 0.25, 0.7665, 0], ["S", "8d", 0.0031, 0.4764, 0.5114], ["S", "8d", 0.2201, 0.2516, 0.7376]], "relaxed_in": "r²SCAN", "starting_structure": "a calculated one from the Materials Project"}, "ground_state": {"method": "r²SCAN", "program": "dft", "energy_above_hull_meV_per_atom": 4, "band_gap_eV": 0.19, "magnetic_order": "antiferromagnetic"}, "notes_on_the_results": {"notes": ["The remaining notes are on the crystal's structure and ground state.", "Calculated moments can open a gap as narrow as this crystal's in one that is really a metal, as r²SCAN's do in TaSe₂, though a real gap may also be wider."]}, "run_times": {"this_property": ["HSE06 single point with band energies, 2 runs (28 atoms, 18 k-points, spin-polarised): 2.7 min (bands at 4 k-points) and 4.7 min (bands at 7 k-points) on 16 vCPUs (AMD EPYC).", "PBEsol+U single point (28 atoms, 4 k-points, spin-polarised): 17 s on 4 vCPUs (AMD EPYC).", "HSE06 single point (28 atoms, 18 k-points, spin-polarised): 7.0 min on 16 vCPUs (AMD EPYC).", "Together these used 3.9 vCPU-hours."]}}